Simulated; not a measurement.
{"formula": "In6WO12", "space_group": "R-3", "property": "Bader charges", "method": {"name": "r²SCAN, with Bader's analysis of the density", "program": "our DFT code", "known_error": "In our tests on over 100 crystals, our DFT code's and VASP's mean charges of an element differed by 0.01 e in the median, and by about 0.3 e at most, in perchlorates, where our DFT code's match a calculation with all the electrons."}, "notes": ["A Bader charge is not an oxidation state: in a salt it's usually smaller, and in an alloy it also counts how the atoms share the space.", "Our own script averages the atoms' charges, and gives any maximum of the density on a bond between two like atoms of a non-metal or metalloid to those atoms.", "The values leave out spin–orbit coupling.", "The remaining notes are on the crystal's structure and ground state.", "The gap in r²SCAN is typically 20 to 30% too narrow, by our tests."], "values": {"mean_charges_e": {"In": 2.0, "W": 3.18, "O": -1.26}, "mean_basin_volumes_Å3": {"In": 11.8, "W": 8.7, "O": 12.9}}, "structure": {"cell": {"a": 9.518, "c": 8.95}, "sites": [["In", "18f", 0.0331, 0.2493, 0.6442], ["W", "3a", 0, 0, 0], ["O", "18f", 0.0167, 0.1766, 0.8813], ["O", "18f", 0.0193, 0.2186, 0.3945]], "relaxed_in": "r²SCAN", "starting_structure": "a measured one from the Crystallography Open Database"}, "ground_state": {"method": "r²SCAN", "program": "our DFT code", "energy_above_hull_meV_per_atom": 7, "magnetic_order": "none"}, "run_times": {"this_property": ["Our DFT code, r²SCAN single point with Bader charges (19 atoms, 160 k-points): 26 s on 4 vCPUs (AMD EPYC)."]}}